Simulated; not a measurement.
{"formula": "La4SnS3", "space_group": "I4/mmm", "property": "plasma frequency and Fermi velocity", "method": {"name": "r²SCAN+rVV10", "program": "The DFT code and BoltzTraP2 26.3.1", "known_error": "In our tests on 28 metals, its plasma frequencies missed the measured ones by 13% in the median and were mostly too high, most of all in the magnets Fe and FeSn, at 1.7 and 2.6 times the measured."}, "notes": ["BoltzTraP2 interpolated the bands from 100 irreducible k-points. The sums over the Fermi surface are at 300 K, without spin–orbit coupling. The plasma frequency is Drude's, unscreened. All electrons are taken to have one mean free path λ, which isn't calculated. Correlations that make electrons heavier are left out."], "structure": {"cell": {"a": 6.075, "c": 12.11}, "sites": [["La", "4c", 0, 0.5, 0], ["La", "4e", 0, 0, 0.2589], ["Sn", "2a", 0, 0, 0], ["S", "2b", 0, 0, 0.5], ["S", "4d", 0, 0.5, 0.25]], "relaxed_in": "r²SCAN+rVV10", "starting_structure": "a calculated one from the Alexandria database"}, "values": {"plasma_frequency_eV": 3.48, "rms_fermi_velocity_1e5_m_per_s": 5.71, "resistivity_times_mean_free_path_1e-16_ohm_m2": 23.9, "lowest_plasma_frequency_eV": 3.23, "highest_plasma_frequency_eV": 3.6, "resistivity_times_mean_free_path_along_best_axis_1e-16_ohm_m2": 22.6, "resistivity_times_mean_free_path_along_worst_axis_1e-16_ohm_m2": 27.0}, "ground_state": {"method": "r²SCAN+rVV10", "program": "dft", "energy_above_hull_meV_per_atom": 50, "magnetic_order": "none"}, "notes_on_the_results": {"notes": ["The plasma frequency is 3.60 eV in the ab plane and 3.23 along c, with a root mean square of 3.48. On their own k-mesh, these sums have 0.40 states per eV and atom at the Fermi level.", "The resistivity times λ is 22.6 × 10⁻¹⁶ Ω m² in the ab plane and 27.0 along c, with a harmonic mean of 23.9."]}, "run_times": {"this_property": ["r²SCAN+rVV10 single point with band energies (8 atoms, 200 k-points, bands at 46 k-points): 16 s on 4 vCPUs (AMD EPYC).", "r²SCAN+rVV10 single point with band energies, 2 runs (8 atoms, 200 k-points): 7 s (bands at 100 k-points) and 23 s (bands at 320 k-points) on 16 vCPUs (AMD EPYC).", "BoltzTraP2, band interpolation and Boltzmann transport, 2 runs (8 atoms, 4 bands): 3 s (46 irreducible k-points) and 4 s (100 irreducible k-points) on 4 vCPUs (AMD EPYC).", "Together these used 9.5 vCPU-minutes."]}}